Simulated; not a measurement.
{"formula": "NiPt12Zn3", "space_group": "P4/mmm", "property": "orbital make-up of the electronic states", "method": {"name": "r²SCAN, with Löwdin's projections of the states", "program": "our DFT code", "known_error": "In our tests on 61 crystals, our DFT code and VASP agreed within 0.05 eV on a centre and 1 point on a share nine times in ten, but another choice of orbitals often changes a share by 10 to 60% of itself, and typically moves a centre by 0.1 eV, or by 0.3 for an early metal's d and 0.7 for a metal's p."}, "notes": ["Our DFT code projects the states on free atoms' orbitals, made orthogonal by Löwdin's method, and our own script averages over energy, so counts and shares are approximate.", "A shell's centre is the mean energy of the middle 80% of its filled states, over all its element's atoms, and its marks are the means around their 10% and 90% points. Its count includes its share of the bonds, so a formally empty shell has one too.", "In our tests against measurement (in arXiv:1505.05245 and arXiv:2007.11150), r²SCAN put the d states of Zn and Cd 1.6 to 3.2 eV too high.", "Energies are from the Fermi level, and states are counted down to −12 eV, or −17 for Zn 3d. A shell may have gaps between its marks, so its centre is a mean and needn't be a level. Weight in a distant band can pull a mark far out, and the centre too.", "Densities of states are of both spins, and are converged to about 5%, except beside narrow peaks and in dips. Those at the Fermi level are averaged over about 0.1 eV, so beside a steep edge they take in its tail.", "The rest of the states lies in shells that aren't named, such as most elements' outer s, or in no orbital, as between the atoms. Most metals' empty p shells aren't projected on, so their neighbours' counts and shares take in part of that weight.", "These states are calculated without spin–orbit coupling, which would split Pt 5d.", "The remaining notes are on the crystal's structure and ground state.", "r²SCAN can give a metal moments that are too large, or that the real one lacks, and can choose the wrong order."], "values": {"filled_shells": {"Ni 3d": {"electrons_per_atom": 8.7, "centre_eV": -1.96, "lower_mark_eV": -4.1, "upper_mark_eV": -0.5}, "Pt 5d": {"electrons_per_atom": 9.0, "centre_eV": -3.44, "lower_mark_eV": -6.1, "upper_mark_eV": -1.0}, "Zn 3d": {"electrons_per_atom": 10.0, "centre_eV": -7.19, "lower_mark_eV": -7.5, "upper_mark_eV": -5.9}}, "states_at_the_fermi_level_per_eV_per_atom": 0.86, "mean_states_per_eV_per_atom_in_ranges_from_the_fermi_level": {"−1.5 to 0 eV": 1.06, "−0.3 to 0 eV": 0.8, "0 to 0.3 eV": 0.88, "0 to 1.5 eV": 0.43}, "shares_at_the_fermi_level_percent": {"Pt 5d": 74, "Ni 3d": 13, "the rest": 13}, "states_at_the_fermi_level_per_eV_per_atom_of_its_element": {"Ni 3d": 1.76, "Pt 5d": 0.84, "Zn 3d": 0.012}}, "structure": {"cell": {"a": 3.886, "c": 15.519}, "sites": [["Ni", "1a", 0, 0, 0], ["Pt", "1c", 0.5, 0.5, 0], ["Pt", "1d", 0.5, 0.5, 0.5], ["Pt", "2h", 0.5, 0.5, 0.2481], ["Pt", "4i", 0, 0.5, 0.1225], ["Pt", "4i", 0, 0.5, 0.3742], ["Zn", "1b", 0, 0, 0.5], ["Zn", "2g", 0, 0, 0.2495]], "relaxed_in": "r²SCAN", "starting_structure": "a calculated one from the Alexandria database"}, "ground_state": {"method": "r²SCAN", "program": "our DFT code", "energy_above_hull_meV_per_atom": 2, "magnetic_order": "antiferromagnetic"}, "notes_on_the_results": {"notes": ["Within 1.5 eV of the Fermi level the density of states, per eV and atom and averaged over about 0.1 eV, is highest (1.63) at the lower end of that range. Within 1.5 eV of the Fermi level it is lowest (0.11) at the upper end of that range."]}, "run_times": {"this_property": ["Our DFT code, r²SCAN single point with density of states (32 atoms, 7×7×7 k-mesh, 12×12×12 k-mesh for the density of states, spin-polarised): 14 min on 16 vCPUs (Intel Xeon)."]}}